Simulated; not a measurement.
{"material": "amorphous Ge₂₀Se₅₀Te₃₀", "nominal_atomic_percent": {"Ge": 20.0, "Se": 50.0, "Te": 30.0}, "how_its_cells_were_made": "A learned potential (a NEP) cooled 6 melts of about 100 atoms (starting temperature 1200 K) at 0.7 K/ps, under 0.3 GPa, and another, PET-MAD, annealed them. VASP, in r²SCAN+rVV10 without spin, then relaxed each glass's atoms and volume at 0 K. The melts were cooled under a load, which was chosen to bring six trial glasses near their measured densities. So fast a quench leaves more disorder than a real glass has, and the composition may really crystallise or unmix.", "cell": "Number 6 of 6. One cell's values scatter about the glass's.", "atoms_in_the_cell": {"Ge": 20, "Se": 50, "Te": 30}, "structure": {"method": "A learned potential's quench, last relaxed in r²SCAN+rVV10 by our DFT code.", "cubic_cell_side_angstrom": 14.879, "positions_angstrom": {"Ge": [[6.14, 2.34, 11.11], [9.75, 14.11, 5.7], [5.2, 11.88, 12.13], [0.96, 1.75, 7.68], [9.23, 0.79, 11.21], [6.63, 0.83, 5.22], [8.14, 5.86, 1.42], [13.79, 9.1, 7.26], [6.41, 8.06, 7.14], [4.48, 2.01, 7.83], [12.67, 11.74, 6.15], [14.79, 2.92, 11.76], [11.31, 4.88, 2.94], [14.65, 9.38, 13.96], [7.73, 9.28, 2.6], [2.78, 3.46, 10.69], [13.25, 0.37, 6.28], [8.71, 6.27, 5.02], [6.69, 10.15, 9.34], [4.45, 9.76, 4.51]], "Se": [[3.95, 11.46, 6.12], [7.27, 10.26, 7.05], [9.46, 13.78, 9.81], [7.73, 4.33, 14.52], [7.57, 14.1, 6.68], [13.42, 13.44, 4.68], [5.12, 0.74, 9.72], [6.18, 10.91, 3.33], [10.36, 12.01, 6.61], [3.12, 0.42, 6.76], [14.3, 14.76, 8.3], [14.2, 6.91, 3.87], [8.76, 9.81, 10.49], [7.34, 1.03, 12.65], [10.38, 6.64, 1.62], [3.45, 4.07, 8.49], [9.16, 2.32, 9.36], [7.56, 3.89, 10.05], [8.24, 1.5, 3.62], [12.91, 9.64, 5.09], [7.98, 6.28, 7.28], [10.88, 0.83, 12.94], [13.71, 4.82, 2.89], [1.62, 1.4, 10.94], [5.61, 12.18, 9.82], [12.75, 2.95, 10.56], [13.9, 11.33, 8.16], [0.78, 11.58, 13.94], [4.05, 13.86, 12.79], [12.11, 7.83, 8.32], [14.23, 2.73, 14.03], [10.73, 2.85, 1.84], [3.89, 9.9, 12.47], [0.22, 6.24, 0.36], [9.37, 14.21, 3.33], [4.59, 3.74, 12.21], [9.19, 10.49, 1.18], [2.61, 9.24, 3.11], [1.17, 4.96, 11.54], [6.75, 7.78, 1.03], [4.97, 7.57, 5.33], [9.0, 8.58, 4.49], [7.08, 11.62, 13.53], [14.57, 2.13, 5.46], [5.43, 8.12, 9.32], [13.39, 9.04, 1.05], [10.82, 5.2, 5.24], [10.99, 1.11, 6.46], [1.44, 7.7, 13.85], [6.31, 2.8, 6.53]], "Te": [[7.13, 4.82, 3.57], [9.9, 4.2, 13.17], [2.3, 9.92, 10.55], [3.62, 3.58, 4.31], [10.83, 11.48, 2.89], [1.85, 11.69, 2.74], [12.94, 14.78, 0.61], [13.55, 4.24, 8.48], [0.55, 11.95, 11.46], [0.35, 5.83, 6.02], [13.21, 5.17, 13.88], [1.33, 8.14, 7.05], [4.19, 5.02, 0.65], [9.83, 6.53, 11.74], [12.8, 1.62, 2.77], [1.56, 12.17, 5.43], [10.86, 12.23, 11.3], [5.74, 0.07, 1.55], [12.84, 11.74, 1.06], [13.01, 9.5, 11.9], [2.82, 5.77, 2.87], [3.86, 13.23, 0.4], [4.41, 14.85, 4.06], [1.83, 2.05, 2.72], [3.0, 2.49, 0.3], [7.78, 9.27, 12.79], [12.65, 14.22, 11.86], [0.92, 14.55, 0.84], [13.68, 6.63, 9.9], [11.46, 7.89, 13.62]]}}, "density": {"method": "The volume that VASP's r²SCAN+rVV10 gave after the learned potential's quench.", "known_error": "It was about 4% under the measured density in 32 chalcogenide glasses and films.", "g_per_cm3": 4.65}, "thermal_conductivity": {"method": "Calculated by the harmonic theory of Allen and Feldman, in r²SCAN+rVV10 without spin, by our plane-wave PAW DFT code. That relaxed the cell's atoms again at its volume, to 0.003 eV/Å, and found its force constants by perturbation theory, at 300 eV and Γ. They were interpolated to 4×4×4 wavevectors. The long-ranged forces of the Born charges are left out in this cell, where the filled and empty levels at that k-point, which may be a defect's, lie within 0.5 eV, and the levels there are smeared by 0.05 eV. A mode's diffusivity sums its couplings to the others by the heat flux, and we gave that sum's delta function a Gaussian's standard deviation of 0.33 meV, which is four spacings of the lower half of the modes. The modes have Bose–Einstein statistics, and the structure is frozen at every temperature. Anharmonicity, the long free paths of sound waves, any electrons' heat and a film's interfaces are left out.", "known_error": "It usually reads low, and it failed its check on changes. For about 35 chalcogenide glasses and films at room temperature, it gave a median of about 0.75 of the measured value, and 0.6 to 1.15 for eight in ten. Most bulk selenides read about 0.7, as did Ge₂Sb₂Te₅, the best-measured film, while one laboratory's films and two Te-rich glasses mostly read high. It followed the changes among bulk Ge–Ga–Se glasses, but among like tellurides it did worse than assuming none. Other temperatures are unchecked, and many such glasses soften or crystallise below 600 K.", "at_300_k_w_per_m_k": 0.124, "along_x_y_and_z_at_300_k_w_per_m_k": [0.139, 0.12, 0.114], "by_temperature_w_per_m_k": {"100 K": 0.116, "150 K": 0.121, "200 K": 0.123, "250 K": 0.124, "300 K": 0.124, "400 K": 0.125, "500 K": 0.125, "600 K": 0.125}}, "run_times": ["r²SCAN+rVV10 relaxation, perturbation theory and Allen–Feldman sums in our DFT code (100 atoms): 3,168 s on 16 vCPUs (AMD EPYC)."]}